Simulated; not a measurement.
{"formula": "BaLa2In2Se7", "space_group": "Pbam", "property": "an insulator's quasiparticle gap, as photoemission measures it", "method": {"name": "G₀W₀, starting from the crystal as relaxed in r²SCAN+rVV10", "program": "dft", "settings": {"start": "HSE06"}, "as_run": ["G₀W₀ from HSE06, by the DFT code, on the structure that r²SCAN+rVV10 relaxed in the DFT code, with the screening's full dependence on frequency and without spin–orbit coupling or phonons."], "by_quantity": ["band gap, least direct gap: G₀W₀ from HSE06"], "in_general": "One step of many-body perturbation theory corrects a starting functional's band edges for screened exchange and correlation. Excitons, phonons and spin–orbit coupling, which usually lower absorption edges, are left out. Started from r²SCAN it averaged 0.1 eV above 24 simple solids' measured gaps, and started from HSE06 0.3, scattering by 0.2. From r²SCAN, shallow filled d levels left gaps too narrow, by 1.4 eV in CuCl and 0.5 in ZnO, probably partly because our basis is incomplete. The DFT code calculates the quasiparticle levels. Our own scripts extrapolate them in plane waves and k-points, interpolate the corrections onto the crystal's denser bands, and for heavy atoms may estimate spin–orbit coupling from its effect in r²SCAN."}, "notes": ["G₀W₀ from HSE06, by the DFT code, on the structure that r²SCAN+rVV10 relaxed in the DFT code, with the screening's full dependence on frequency and without spin–orbit coupling or phonons."], "values": {"band_gap_by_G₀W₀_from_HSE06_in_eV": 2.03, "least_direct_gap_by_G₀W₀_from_HSE06_in_eV": 2.03, "excess_of_the_least_direct_gap_over_the_band_gap_by_G₀W₀_from_HSE06_in_eV": 0}, "structure": {"cell": {"a": 12.138, "b": 12.955, "c": 4.207}, "sites": [["Ba", "2a", 0, 0, 0], ["La", "4g", 0.1184, 0.3566, 0], ["In", "4h", 0.2132, 0.6207, 0.5], ["Se", "2d", 0, 0.5, 0.5], ["Se", "4g", 0.1409, 0.717, 0], ["Se", "4h", 0.08, 0.1939, 0.5], ["Se", "4h", 0.2109, 0.9344, 0.5]], "relaxed_in": "r²SCAN+rVV10", "starting_structure": "a calculated one from the Open Quantum Materials Database"}, "notes_on_the_results": {"notes": ["Band gap by G₀W₀: 2.03 eV, direct, at Γ.", "In HSE06, G₀W₀'s two edge states lie 1.54 eV apart. With bare exact exchange in place of HSE06's exchange and correlation they would lie 6.8 eV apart, so screening takes back 4.7 eV. The quasiparticles' weights Z are 0.79 at the top and 0.81 at the bottom.", "Convergence: 10 k-points, with the screening and the empty bands cut off at 100 eV, give an unconverged 1.86 eV. Extrapolating the mesh, from 4 and 10 points, changes that by +0.02 eV. Extrapolating the basis, by runs with harder PAW files and cutoffs of up to 260 eV on a coarser mesh, and by a remainder that is fitted to higher cutoffs in small cells, changes it by +0.14 eV. The numerical error is about ±0.06 eV, mostly from the basis.", "Spin–orbit coupling narrows r²SCAN's gap by 0.06 eV."], "on_the_method": {"caveats": ["The numerical error is about ±0.06 eV, mostly from the basis."], "uncertainty_of_the_calculation": {"band gap": "0.06 eV"}}}, "run_times": {"this_calculation": ["G₀W₀@HSE06 quasiparticle energies with their ground state, 2 runs (24 atoms): 76 s (4 k-points, 1,672 bands, 100 eV screening cutoff) and 2.8 min (2 k-points, 1,802 bands, 105 eV screening cutoff) on 16 vCPUs.", "G₀W₀@HSE06 quasiparticle energies with their ground state, 3 runs (24 atoms): from 89 s (10 k-points, 1,672 bands, 100 eV screening cutoff) to 16 min (2 k-points, 6,483 bands, 260 eV screening cutoff) on 60 vCPUs, summing to 23 min.", "G₀W₀@HSE06 quasiparticle energies with their ground state (24 atoms, 2 k-points, 1,672 bands, 100 eV screening cutoff): 3.9 min on 4 vCPUs (Intel Xeon).", "r²SCAN+rVV10 single point with band energies (24 atoms, 20 k-points, bands at 3 k-points): 42 s on 4 vCPUs (Intel Xeon).", "r²SCAN single point (24 atoms, 20 k-points): 43 s on 4 vCPUs (Intel Xeon).", "r²SCAN single point (24 atoms, 81 k-points): 14 s on 16 vCPUs (AMD EPYC).", "r²SCAN single point with band energies (24 atoms, 20 k-points, bands at 54 k-points): 23 s on 16 vCPUs (AMD EPYC).", "r²SCAN single point with band energies (24 atoms, 20 k-points, bands at 4 k-points): 41 s on 4 vCPUs (Intel Xeon).", "r²SCAN+SOC single point with band energies (24 atoms, 20 k-points, with a search for the band edges over many further k-points): 85 s on 16 vCPUs (AMD EPYC).", "Together these used 26 vCPU-hours."]}}